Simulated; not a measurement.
{"formula": "SbI3", "space_group": "R-3", "property": "the formation energy and the cohesive energy", "method": {"name": "the RPA on formation and cohesion, starting from the crystal as relaxed in r²SCAN+rVV10", "program": "VASP 6.6.1", "as_run": ["VASP calculated the energy by the RPA, with exact exchange, on r²SCAN's orbitals, for the structure that r²SCAN+rVV10 relaxed, and moved no atom."], "by_quantity": ["formation energy, cohesive energy: RPA"], "in_general": "Exact exchange plus correlation in the random-phase approximation (RPA), on r²SCAN's orbitals, for the relaxed crystal, its elements and most free atoms, without vibrations. It takes metals and magnets. In our tests it missed 41 measured formation enthalpies by 0.05 eV per atom on average, and r²SCAN by 0.07. Twelve light insulators' cohesive energies were 0.1 to 0.4 eV per atom below the measurements in Goldzak et al. (2022). VASP gives the exchange and correlation energies. In a second check, our DFT code repeats them for the crystal and most elements, but no free atom. Our own scripts combine and extrapolate runs with several cutoffs, k-meshes, boxes and frozen cores.", "caveats": ["The error is judged from the changes with the k-mesh and from tests against a second program. The cohesive energy's error also has an allowance for the free atoms, which is largest, and partly a guess, for an open d shell. Both errors leave out the RPA's own error.", "The RPA's orbitals, r²SCAN's and not PBEsol's, were chosen here partly because they matched measured energies and volumes slightly better, in tests that may have included this crystal."]}, "notes": ["VASP calculated the energy by the RPA, with exact exchange, on r²SCAN's orbitals, for the structure that r²SCAN+rVV10 relaxed, and moved no atom.", "The error is judged from the changes with the k-mesh and from tests against a second program. The cohesive energy's error also has an allowance for the free atoms, which is largest, and partly a guess, for an open d shell. Both errors leave out the RPA's own error. Between two forms of one formula the elements cancel, which usually leaves an error of 0.01 to 0.025 eV per atom. The calculations went as far as 16 k-points for SbI₃."], "values": {"formation_energy_by_the_RPA_in_eV_per_atom": -0.33, "cohesive_energy_by_the_RPA_in_eV_per_atom": 1.9}, "structure": {"cell": {"a": 7.423, "c": 20.701}, "sites": [["Sb", "6c", 0, 0, 0.1683], ["I", "18f", 0.0057, 0.3366, 0.919]], "relaxed_in": "r²SCAN+rVV10", "starting_structure": "a measured one from the Crystallography Open Database"}, "notes_on_the_results": {"notes": ["Formation energy by the RPA: −0.33 ± 0.03 eV per atom, from rhombohedral Sb (space group R-3m) and solid I₂ (space group Cmce), whose energies were found beforehand. Solid Sb and I are as r²SCAN+rVV10 relaxed them.", "r²SCAN+rVV10 itself gives a formation energy of −0.367 eV per atom.", "Cohesive energy by the RPA: 1.90 ± 0.05 eV per atom, from free atoms, without zero-point motion. For comparison, it gives 2.73 for rhombohedral Sb and 1.18 for solid I₂, in eV per atom.", "r²SCAN+rVV10 itself gives a cohesive energy of 2.16 eV per atom. On the same structure as the RPA, exact exchange alone gives 0.3 eV per atom. All of these leave out spin–orbit coupling, which lowers a free atom of I, whose shell is open. That alone would make a measured cohesive energy lower, by up to about 0.24 eV per atom."], "on_the_method": {"uncertainty_of_the_calculation": {"formation energy": "0.03 eV per atom", "cohesive energy": "0.05 eV per atom"}}}, "run_times": {"this_calculation": ["Choice of k-meshes: 2 s on 4 vCPUs (AMD EPYC).", "VASP, r²SCAN ground state, 4 runs (8 atoms): from 11 s (4 k-points) to 68 s (6×6×6 k-mesh) on 16 vCPUs, summing to 1.9 min.", "VASP, RPA@r²SCAN total energy with its ground state (8 atoms, 4 k-points, 400 eV cutoff, all bands, 267 eV response cutoff): 28 min on 32 vCPUs (AMD EPYC).", "VASP, EXX@r²SCAN energy with its ground state, 2 runs (8 atoms, 4 k-points): 17 s to 2.0 min each on 16 vCPUs.", "VASP, RPA@r²SCAN total energy at reduced cutoffs with its ground state (8 atoms, 4 k-points, 320 eV cutoff, bands to 220 eV, 150 eV response cutoff): 3.1 min on 16 vCPUs (AMD EPYC).", "VASP, RPA@r²SCAN total energy at reduced cutoffs with its ground state, 2 runs (8 atoms, 320 eV cutoff, bands to 220 eV, 150 eV response cutoff): 11 min (2×2×2 k-mesh) and 25 min (16 k-points) on 32 vCPUs (AMD EPYC).", "Together these used 36 vCPU-hours."]}}